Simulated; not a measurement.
{"formula": "Sc4NiRh2Au", "space_group": "R-3m", "property": "plasma frequency and Fermi velocity", "method": {"name": "r²SCAN", "program": "The DFT code and BoltzTraP2 26.3.1", "known_error": "In our tests on 28 metals, its plasma frequencies missed the measured ones by 13% in the median and were mostly too high, most of all in the magnets Fe and FeSn, at 1.7 and 2.6 times the measured."}, "notes": ["BoltzTraP2 interpolated the bands from 396 irreducible k-points. The sums over the Fermi surface are at 300 K, without spin–orbit coupling. The plasma frequency is Drude's, unscreened. All electrons are taken to have one mean free path λ, which isn't calculated. Correlations that make electrons heavier are left out."], "structure": {"cell": {"a": 4.587, "c": 22.513}, "sites": [["Sc", "6c", 0, 0, 0.1206], ["Sc", "6c", 0, 0, 0.3716], ["Ni", "3a", 0, 0, 0], ["Rh", "6c", 0, 0, 0.2511], ["Au", "3b", 0, 0, 0.5]], "relaxed_in": "r²SCAN", "starting_structure": "a calculated one from the Alexandria database"}, "values": {"plasma_frequency_eV": 5.85, "rms_fermi_velocity_1e5_m_per_s": 6.23, "resistivity_times_mean_free_path_1e-16_ohm_m2": 9.21, "lowest_plasma_frequency_eV": 5.83, "highest_plasma_frequency_eV": 5.85, "resistivity_times_mean_free_path_along_best_axis_1e-16_ohm_m2": 9.18, "resistivity_times_mean_free_path_along_worst_axis_1e-16_ohm_m2": 9.28}, "ground_state": {"method": "r²SCAN", "program": "dft", "energy_above_hull_meV_per_atom": 49, "magnetic_order": "none"}, "notes_on_the_results": {"notes": ["The plasma frequency is 5.85 eV in the ab plane and 5.83 along c, with a root mean square of 5.85. On their own k-mesh, these sums have 0.58 states per eV and atom at the Fermi level.", "The resistivity times λ is 9.18 × 10⁻¹⁶ Ω m² in the ab plane and 9.28 along c, with a harmonic mean of 9.21."]}, "run_times": {"this_property": ["r²SCAN single point with band energies, 2 runs (8 atoms, 392 k-points): 34 s (bands at 58 k-points) and 50 s (bands at 144 k-points) on 4 vCPUs (Intel Xeon).", "r²SCAN single point with band energies, 3 runs (8 atoms, 392 k-points): from 14 s to 17 s (both of those: bands at 320 k-points) on 16 vCPUs (AMD EPYC), summing to 46 s.", "BoltzTraP2, band interpolation and Boltzmann transport, 3 runs (8 atoms, 5 bands): from 5 s (58 irreducible k-points) to 7 s (396 irreducible k-points) on 4 vCPUs (AMD EPYC), summing to 19 s.", "Together these used 19 vCPU-minutes."]}}